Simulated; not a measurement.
{"material": "monolayer MoSSe (S side down) on Td-MoTe₂", "family": "contacts to monolayer semiconductors", "design": {"channel": "S-down-MoSSe", "contact": "Td-MoTe2", "face": null}, "system": "monolayer MoSSe (S side down) on Td-MoTe₂", "channel": "MoSSe (S side down)", "contact": "Td-MoTe₂", "contact_structure": "Td, of 1T′ sheets", "contact_face": "(001)", "method": "One unstrained sheet on a slab of the contact, relaxed in r²SCAN+rVV10 by our DFT code, with 0.1 eV of Gaussian smearing, from a structure that the learned potential PET-MAD had chosen and relaxed. The free sheet's HSE06 band edges, with spin–orbit shifts from r²SCAN in VASP, are placed by the electrostatic potential at the sheet's innermost atoms. The values are the cells' weighted mean.", "check_against_measurements": {"summary": "Against published spectra of 18 monolayers on clean conductors (such as those of Bruix et al.), hole barriers were 0.20 eV off (root mean square, and 0.64 at worst), and the change from one channel to another 0.13 eV off, while three monolayer transistors' electron barriers (Xing et al. and Liu et al.) were 0.16 to 0.63 eV under the calculated ones. The change from one contact to another is much less sure: in those spectra it was 0.23 eV off, no better than predicting no change (0.20), and in devices, mostly of thicker flakes that were calculated as one sheet, it was 0.34 eV off against 0.42, a gain that rests on one laboratory's series, with only 5 of 14 large calculated changes measured at half their size or more. One more measured contact gave no result, as its relaxation didn't settle. A later comparison, with one spectrum each of MoSSe, WSSe, PtTe₂, phosphorene, arsenene and PbI₂ (such as that of Sakano et al.), was worse: their hole barriers were 0.38 eV off (0.73 for phosphorene), and a change of channel 0.41 eV, against 0.73 for predicting none. Beyond those, only the dichalcogenides of Mo and W, PtSe₂, InSe and GaSe were compared. The other properties, the metallic compounds and most of the other contacts weren't.", "properties": {"electron barrier": {"bar": "missed, with an error of 0.23 eV in a change of contact in spectra, against 0.20 for predicting no change, though it met the bar in devices and, over all the spectra, for a change of channel", "least_change_taken_as_resolved": "0.45 eV"}, "hole barrier": {"bar": "missed, with an error of 0.23 eV in a change of contact in spectra, against 0.20 for predicting no change, though it met the bar in devices and, over all the spectra, for a change of channel", "least_change_taken_as_resolved": "0.45 eV"}}, "failed": {"a barrier's change between two contacts, against spectra": "an error in a change of 0.23 eV, against a bar of 0.40 and 0.20 for predicting no change, though it beat that against devices"}}, "limits": "This is an ideal, clean and static contact to an undoped sheet, unlike a metal that is evaporated straight onto one. The free sheet's edges are moved rigidly, which leaves out the contact's screening of the gap and the mixing of their states. Barriers read from transistors can be far lower. Only pure Fe, Co and Ni have spin, and no charge density wave is looked for, though a contact's free top layer can relax into one. The sheet can shift one thin slab's work function by up to about 0.3 eV.", "notes": ["its edges are moved with the potential at its middle, so once carriers enter a band that lies on one side, the barriers can be off by about 0.3 eV"], "definitions": "The electron barrier is the sheet's conduction edge less the Fermi level, and the hole barrier the Fermi level less its valence edge. The spacing is between the two facing planes of atoms. The work of separation parts the two without letting either relax.", "free_sheet": {"structure": "Janus 2H", "lattice_A": [3.237, 3.237], "ionisation_energy_eV": 6.376, "electron_affinity_eV": 4.429}, "values": {"electron_barrier_eV": 0.401, "hole_barrier_eV": 1.546, "work_function_of_slab_underside_eV": 4.639, "vacuum_level_change_on_adding_sheet_eV": -0.541, "rigid_work_of_separation_J_per_m2": 0.276, "spacing_between_outer_planes_A": 3.392}, "cells": [{"contact_thickness": "2 layers", "contact_strains": [0.024, -0.0369], "area_A2": 108.87, "weight": 0.679, "values": {"electron_barrier_eV": 0.373, "hole_barrier_eV": 1.574, "work_function_of_slab_underside_eV": 4.596, "vacuum_level_change_on_adding_sheet_eV": -0.525, "rigid_work_of_separation_J_per_m2": 0.277, "spacing_between_outer_planes_A": 3.395}, "largest_force_eV_per_A": 0.027, "structure_from_learned_potential": {"cell_A": [[-6.473, 0.0, 0.0], [0.0, -16.818, 0.0], [0.0, 0.0, 32.132]], "symbols": ["Mo", "S", "Se", "Mo", "S", "Se", "Mo", "S", "Se", "Mo", "S", "Se", "Mo", "S", "Se", "Mo", "S", "Se", "Mo", "S", "Se", "Mo", "S", "Se", "Mo", "S", "Se", "Mo", "S", "Se", "Mo", "S", "Se", "Mo", "S", "Se", "Te", "Te", "Te", "Te", "Te", "Te", "Te", "Te", "Te", "Te", "Mo", "Mo", "Mo", "Mo", "Mo", "Mo", "Mo", "Mo", "Mo", "Mo", "Te", "Te", "Te", "Te", "Te", "Te", "Te", "Te", "Te", "Te", "Te", "Te", "Te", "Te", "Te", "Te", "Te", "Te", "Te", "Te", "Mo", "Mo", "Mo", "Mo", "Mo", "Mo", "Mo", "Mo", "Mo", "Mo", "Te", "Te", "Te", "Te", "Te", "Te", "Te", "Te", "Te", "Te"], "positions_A": [[-5.161, -16.187, 23.432], [-5.156, -14.338, 21.883], [-5.159, -14.297, 25.088], [-1.93, -16.181, 23.43], [-1.919, -14.328, 21.875], [-1.924, -14.296, 25.088], [-3.541, -13.379, 23.394], [-3.55, -11.512, 21.855], [-3.545, -11.502, 25.063], [-5.165, -10.573, 23.381], [-5.158, -8.69, 21.866], [-5.16, -8.713, 25.073], [-0.305, -13.382, 23.395], [-0.31, -11.518, 21.858], [-0.308, -11.503, 25.064], [-1.928, -10.574, 23.38], [-1.917, -8.692, 21.862], [-1.923, -8.714, 25.072], [-3.541, -7.768, 23.4], [-3.546, -5.885, 21.892], [-3.544, -5.918, 25.107], [-5.16, -4.966, 23.436], [-5.152, -3.088, 21.927], [-5.157, -3.103, 25.13], [-0.305, -7.766, 23.401], [-0.311, -5.874, 21.903], [-0.308, -5.914, 25.105], [-1.93, -4.963, 23.434], [-1.922, -3.092, 21.914], [-1.925, -3.106, 25.132], [-3.537, -2.161, 23.449], [-3.545, -0.305, 21.905], [-3.543, -0.286, 25.124], [-0.308, -2.169, 23.452], [-0.312, -0.312, 21.922], [-0.309, -0.288, 25.12], [0.407, 0.016, 18.48], [0.366, -3.362, 18.484], [0.4, -6.733, 18.477], [0.387, -10.084, 18.478], [0.372, -13.441, 18.478], [-2.865, -15.128, 17.905], [-2.858, -1.679, 17.917], [-2.86, -5.035, 17.907], [-2.866, -8.404, 17.9], [-2.863, -11.769, 17.893], [-5.379, -15.125, 16.502], [-5.378, -1.682, 16.514], [-5.38, -5.037, 16.51], [-5.378, -8.408, 16.496], [-5.383, -11.768, 16.501], [-1.238, 0.002, 16.333], [-1.241, -3.357, 16.324], [-1.238, -6.723, 16.326], [-1.24, -10.085, 16.32], [-1.242, -13.453, 16.318], [-3.755, 0.0, 14.949], [-3.757, -3.358, 14.946], [-3.755, -6.72, 14.943], [-3.756, -10.089, 14.936], [-3.758, -13.452, 14.937], [-0.542, -15.139, 14.348], [-0.533, -1.675, 14.354], [-0.537, -5.04, 14.352], [-0.543, -8.401, 14.345], [-0.542, -11.769, 14.344], [-4.596, -15.136, 11.124], [-4.596, -1.682, 11.124], [-4.596, -5.045, 11.124], [-4.596, -8.409, 11.124], [-4.596, -11.773, 11.124], [-1.328, 0.0, 10.54], [-1.328, -3.364, 10.54], [-1.328, -6.727, 10.54], [-1.328, -10.091, 10.54], [-1.328, -13.454, 10.54], [-5.259, 0.0, 9.142], [-5.259, -3.364, 9.142], [-5.259, -6.727, 9.142], [-5.259, -10.091, 9.142], [-5.259, -13.454, 9.142], [-2.93, -15.136, 8.976], [-2.93, -1.682, 8.976], [-2.93, -5.045, 8.976], [-2.93, -8.409, 8.976], [-2.93, -11.773, 8.976], [-0.389, -15.136, 7.558], [-0.389, -1.682, 7.558], [-0.389, -5.045, 7.558], [-0.389, -8.409, 7.558], [-0.389, -11.773, 7.558], [-3.583, 0.0, 7.0], [-3.583, -3.364, 7.0], [-3.583, -6.727, 7.0], [-3.583, -10.091, 7.0], [-3.583, -13.454, 7.0]]}, "structure_after_dft": {"cell_A": [[-6.473, 0.0, 0.0], [0.0, -16.818, 0.0], [0.0, 0.0, 32.132]], "symbols": ["Mo", "S", "Se", "Mo", "S", "Se", "Mo", "S", "Se", "Mo", "S", "Se", "Mo", "S", "Se", "Mo", "S", "Se", "Mo", "S", "Se", "Mo", "S", "Se", "Mo", "S", "Se", "Mo", "S", "Se", "Mo", "S", "Se", "Mo", "S", "Se", "Te", "Te", "Te", "Te", "Te", "Te", "Te", "Te", "Te", "Te", "Mo", "Mo", "Mo", "Mo", "Mo", "Mo", "Mo", "Mo", "Mo", "Mo", "Te", "Te", "Te", "Te", "Te", "Te", "Te", "Te", "Te", "Te", "Te", "Te", "Te", "Te", "Te", "Te", "Te", "Te", "Te", "Te", "Mo", "Mo", "Mo", "Mo", "Mo", "Mo", "Mo", "Mo", "Mo", "Mo", "Te", "Te", "Te", "Te", "Te", "Te", "Te", "Te", "Te", "Te"], "positions_A": [[-5.16, -16.185, 23.369], [-5.153, -14.338, 21.823], [-5.157, -14.294, 25.032], [-1.928, -16.176, 23.368], [-1.92, -14.326, 21.811], [-1.922, -14.29, 25.032], [-3.538, -13.375, 23.329], [-3.546, -11.513, 21.786], [-3.543, -11.496, 25.004], [-5.161, -10.571, 23.309], [-5.154, -8.688, 21.795], [-5.159, -8.709, 25.007], [-0.303, -13.381, 23.33], [-0.308, -11.52, 21.794], [-0.306, -11.498, 25.002], [-1.926, -10.571, 23.309], [-1.919, -8.692, 21.79], [-1.92, -8.711, 25.008], [-3.537, -7.765, 23.326], [-3.543, -5.882, 21.822], [-3.543, -5.918, 25.044], [-5.158, -4.963, 23.365], [-5.148, -3.083, 21.866], [-5.155, -3.105, 25.072], [-0.305, -7.764, 23.325], [-0.312, -5.87, 21.838], [-0.307, -5.914, 25.042], [-1.929, -4.96, 23.365], [-1.923, -3.088, 21.848], [-1.922, -3.106, 25.072], [-3.535, -2.158, 23.385], [-3.543, -0.302, 21.842], [-3.542, -0.284, 25.067], [-0.305, -2.167, 23.386], [-0.314, -0.31, 21.868], [-0.308, -0.287, 25.067], [0.375, 0.013, 18.425], [0.331, -3.364, 18.429], [0.368, -6.74, 18.43], [0.359, -10.085, 18.43], [0.342, -13.444, 18.428], [-2.949, -15.128, 17.883], [-2.945, -1.683, 17.888], [-2.944, -5.038, 17.887], [-2.951, -8.408, 17.881], [-2.944, -11.772, 17.878], [-5.43, -15.124, 16.453], [-5.432, -1.681, 16.461], [-5.433, -5.046, 16.464], [-5.429, -8.411, 16.45], [-5.433, -11.767, 16.457], [-1.327, 0.004, 16.316], [-1.329, -3.362, 16.304], [-1.326, -6.725, 16.315], [-1.326, -10.089, 16.309], [-1.327, -13.45, 16.303], [-3.808, 0.002, 14.903], [-3.814, -3.363, 14.901], [-3.807, -6.723, 14.901], [-3.806, -10.091, 14.895], [-3.809, -13.448, 14.894], [-0.651, -15.136, 14.332], [-0.647, -1.676, 14.335], [-0.644, -5.046, 14.335], [-0.653, -8.405, 14.333], [-0.644, -11.768, 14.33], [-4.596, -15.136, 11.236], [-4.596, -1.682, 11.236], [-4.596, -5.045, 11.236], [-4.596, -8.409, 11.236], [-4.596, -11.773, 11.236], [-1.328, 0.0, 10.655], [-1.328, -3.364, 10.655], [-1.328, -6.727, 10.655], [-1.328, -10.091, 10.655], [-1.328, -13.454, 10.655], [-5.259, 0.0, 9.256], [-5.259, -3.364, 9.256], [-5.259, -6.727, 9.256], [-5.259, -10.091, 9.256], [-5.259, -13.454, 9.256], [-2.93, -15.136, 9.091], [-2.93, -1.682, 9.091], [-2.93, -5.045, 9.091], [-2.93, -8.409, 9.091], [-2.93, -11.773, 9.091], [-0.389, -15.136, 7.685], [-0.389, -1.682, 7.685], [-0.389, -5.045, 7.685], [-0.389, -8.409, 7.685], [-0.389, -11.773, 7.685], [-3.583, 0.0, 7.115], [-3.583, -3.364, 7.115], [-3.583, -6.727, 7.115], [-3.583, -10.091, 7.115], [-3.583, -13.454, 7.115]]}}, {"contact_thickness": "2 layers", "contact_strains": [0.024, 0.0033], "area_A2": 181.45, "weight": 0.321, "values": {"electron_barrier_eV": 0.46, "hole_barrier_eV": 1.488, "work_function_of_slab_underside_eV": 4.732, "vacuum_level_change_on_adding_sheet_eV": -0.575, "rigid_work_of_separation_J_per_m2": 0.274, "spacing_between_outer_planes_A": 3.386}, "largest_force_eV_per_A": 0.013, "structure_from_learned_potential": {"cell_A": [[-6.473, 0.0, 0.0], [0.0, -28.03, 0.0], [0.0, 0.0, 31.76]], "symbols": ["Mo", "S", "Se", "Mo", "S", "Se", "Mo", "S", "Se", "Mo", "S", "Se", "Mo", "S", "Se", "Mo", "S", "Se", "Mo", "S", "Se", "Mo", "S", "Se", "Mo", "S", "Se", "Mo", "S", "Se", "Mo", "S", "Se", "Mo", "S", "Se", "Mo", "S", "Se", "Mo", "S", "Se", "Mo", "S", "Se", "Mo", "S", "Se", "Mo", "S", "Se", "Mo", "S", "Se", "Mo", "S", "Se", "Mo", "S", "Se", "Te", "Te", "Te", "Te", "Te", "Te", "Te", "Te", "Te", "Te", "Te", "Te", "Te", "Te", "Te", "Te", "Mo", "Mo", "Mo", "Mo", "Mo", "Mo", "Mo", "Mo", "Mo", "Mo", "Mo", "Mo", "Mo", "Mo", "Mo", "Mo", "Te", "Te", "Te", "Te", "Te", "Te", "Te", "Te", "Te", "Te", "Te", "Te", "Te", "Te", "Te", "Te", "Te", "Te", "Te", "Te", "Te", "Te", "Te", "Te", "Te", "Te", "Te", "Te", "Te", "Te", "Te", "Te", "Mo", "Mo", "Mo", "Mo", "Mo", "Mo", "Mo", "Mo", "Mo", "Mo", "Mo", "Mo", "Mo", "Mo", "Mo", "Mo", "Te", "Te", "Te", "Te", "Te", "Te", "Te", "Te", "Te", "Te", "Te", "Te", "Te", "Te", "Te", "Te"], "positions_A": [[-9.161, -43.46, 23.059], [-9.155, -41.586, 21.543], [-9.158, -41.604, 24.76], [-5.92, -43.461, 23.061], [-5.912, -41.579, 21.558], [-5.917, -41.601, 24.757], [-7.542, -40.664, 23.083], [-7.547, -38.802, 21.56], [-7.543, -38.786, 24.757], [-9.163, -37.857, 23.069], [-9.152, -35.999, 21.519], [-9.157, -35.976, 24.731], [-4.297, -40.656, 23.08], [-4.304, -38.796, 21.54], [-4.303, -38.786, 24.76], [-5.92, -37.863, 23.071], [-5.916, -36.01, 21.527], [-5.919, -35.978, 24.731], [-7.538, -35.057, 23.041], [-7.541, -33.188, 21.509], [-7.541, -33.184, 24.716], [-9.16, -32.25, 23.035], [-9.152, -30.37, 21.519], [-9.157, -30.394, 24.732], [-4.301, -35.056, 23.041], [-4.309, -33.185, 21.506], [-4.305, -33.183, 24.715], [-5.924, -32.249, 23.036], [-5.917, -30.363, 21.527], [-5.92, -30.39, 24.732], [-7.54, -29.446, 23.06], [-7.546, -27.562, 21.559], [-7.542, -27.585, 24.757], [-9.164, -26.641, 23.079], [-9.155, -24.781, 21.542], [-9.157, -24.771, 24.76], [-4.3, -29.444, 23.058], [-4.304, -27.57, 21.542], [-4.303, -27.589, 24.759], [-5.919, -26.647, 23.082], [-5.911, -24.784, 21.558], [-5.917, -24.771, 24.757], [-7.54, -23.848, 23.071], [-7.542, -21.996, 21.53], [-7.54, -21.964, 24.733], [-9.159, -21.04, 23.042], [-9.147, -19.17, 21.506], [-9.154, -19.168, 24.716], [-4.297, -23.841, 23.069], [-4.306, -21.982, 21.52], [-4.303, -21.96, 24.733], [-5.922, -21.042, 23.042], [-5.917, -19.174, 21.509], [-5.918, -19.168, 24.717], [-7.536, -18.234, 23.037], [-7.542, -16.347, 21.529], [-7.54, -16.375, 24.733], [-4.3, -18.236, 23.035], [-4.306, -16.357, 21.52], [-4.302, -16.379, 24.733], [-0.338, 0.002, 18.138], [-0.362, -3.496, 18.147], [-0.366, -6.992, 18.151], [-0.335, -10.493, 18.14], [-0.378, -14.011, 18.144], [-0.356, -17.516, 18.142], [-0.349, -21.002, 18.14], [-0.381, -24.511, 18.146], [-3.619, -26.262, 17.571], [-3.622, -1.743, 17.562], [-3.62, -5.245, 17.562], [-3.621, -8.746, 17.568], [-3.617, -12.256, 17.572], [-3.622, -15.753, 17.558], [-3.63, -19.259, 17.556], [-3.621, -22.768, 17.562], [-6.154, -26.261, 16.207], [-6.154, -1.753, 16.198], [-6.156, -5.249, 16.207], [-6.152, -8.74, 16.203], [-6.154, -12.261, 16.206], [-6.159, -15.758, 16.203], [-6.158, -19.26, 16.191], [-6.159, -22.769, 16.204], [-2.014, 0.011, 16.019], [-2.015, -3.497, 16.014], [-2.014, -6.999, 16.016], [-2.012, -10.505, 16.022], [-2.018, -14.004, 16.009], [-2.018, -17.51, 16.012], [-2.017, -21.014, 16.013], [-2.018, -24.52, 16.009], [-4.545, 0.009, 14.699], [-4.544, -3.501, 14.693], [-4.543, -6.998, 14.696], [-4.544, -10.504, 14.702], [-4.549, -14.008, 14.693], [-4.547, -17.508, 14.69], [-4.547, -21.018, 14.692], [-4.549, -24.519, 14.693], [-1.339, -26.272, 14.07], [-1.348, -1.74, 14.071], [-1.339, -5.247, 14.07], [-1.344, -8.752, 14.074], [-1.34, -12.249, 14.071], [-1.343, -15.757, 14.067], [-1.352, -19.262, 14.064], [-1.343, -22.765, 14.068], [-4.596, -26.278, 11.075], [-4.596, -1.752, 11.075], [-4.596, -5.256, 11.075], [-4.596, -8.76, 11.075], [-4.596, -12.263, 11.075], [-4.596, -15.767, 11.075], [-4.596, -19.271, 11.075], [-4.596, -22.775, 11.075], [-1.328, 0.0, 10.454], [-1.328, -3.504, 10.454], [-1.328, -7.008, 10.454], [-1.328, -10.511, 10.454], [-1.328, -14.015, 10.454], [-1.328, -17.519, 10.454], [-1.328, -21.023, 10.454], [-1.328, -24.526, 10.454], [-5.259, 0.0, 9.129], [-5.259, -3.504, 9.129], [-5.259, -7.008, 9.129], [-5.259, -10.511, 9.129], [-5.259, -14.015, 9.129], [-5.259, -17.519, 9.129], [-5.259, -21.023, 9.129], [-5.259, -24.526, 9.129], [-2.93, -26.278, 8.942], [-2.93, -1.752, 8.942], [-2.93, -5.256, 8.942], [-2.93, -8.76, 8.942], [-2.93, -12.263, 8.942], [-2.93, -15.767, 8.942], [-2.93, -19.271, 8.942], [-2.93, -22.775, 8.942], [-0.389, -26.278, 7.58], [-0.389, -1.752, 7.58], [-0.389, -5.256, 7.58], [-0.389, -8.76, 7.58], [-0.389, -12.263, 7.58], [-0.389, -15.767, 7.58], [-0.389, -19.271, 7.58], [-0.389, -22.775, 7.58], [-3.583, 0.0, 7.0], [-3.583, -3.504, 7.0], [-3.583, -7.008, 7.0], [-3.583, -10.511, 7.0], [-3.583, -14.015, 7.0], [-3.583, -17.519, 7.0], [-3.583, -21.023, 7.0], [-3.583, -24.526, 7.0]]}, "structure_after_dft": {"cell_A": [[-6.473, 0.0, 0.0], [0.0, -28.03, 0.0], [0.0, 0.0, 31.76]], "symbols": ["Mo", "S", "Se", "Mo", "S", "Se", "Mo", "S", "Se", "Mo", "S", "Se", "Mo", "S", "Se", "Mo", "S", "Se", "Mo", "S", "Se", "Mo", "S", "Se", "Mo", "S", "Se", "Mo", "S", "Se", "Mo", "S", "Se", "Mo", "S", "Se", "Mo", "S", "Se", "Mo", "S", "Se", "Mo", "S", "Se", "Mo", "S", "Se", "Mo", "S", "Se", "Mo", "S", "Se", "Mo", "S", "Se", "Mo", "S", "Se", "Te", "Te", "Te", "Te", "Te", "Te", "Te", "Te", "Te", "Te", "Te", "Te", "Te", "Te", "Te", "Te", "Mo", "Mo", "Mo", "Mo", "Mo", "Mo", "Mo", "Mo", "Mo", "Mo", "Mo", "Mo", "Mo", "Mo", "Mo", "Mo", "Te", "Te", "Te", "Te", "Te", "Te", "Te", "Te", "Te", "Te", "Te", "Te", "Te", "Te", "Te", "Te", "Te", "Te", "Te", "Te", "Te", "Te", "Te", "Te", "Te", "Te", "Te", "Te", "Te", "Te", "Te", "Te", "Mo", "Mo", "Mo", "Mo", "Mo", "Mo", "Mo", "Mo", "Mo", "Mo", "Mo", "Mo", "Mo", "Mo", "Mo", "Mo", "Te", "Te", "Te", "Te", "Te", "Te", "Te", "Te", "Te", "Te", "Te", "Te", "Te", "Te", "Te", "Te"], "positions_A": [[-9.161, -43.458, 23.017], [-9.155, -41.584, 21.502], [-9.154, -41.604, 24.726], [-5.917, -43.459, 23.017], [-5.907, -41.576, 21.521], [-5.914, -41.601, 24.725], [-7.538, -40.662, 23.041], [-7.548, -38.8, 21.529], [-7.542, -38.787, 24.728], [-9.161, -37.852, 23.031], [-9.153, -35.997, 21.481], [-9.154, -35.972, 24.703], [-4.294, -40.654, 23.04], [-4.302, -38.794, 21.502], [-4.301, -38.784, 24.728], [-5.92, -37.863, 23.032], [-5.912, -36.01, 21.494], [-5.917, -35.978, 24.702], [-7.535, -35.057, 23.003], [-7.54, -33.189, 21.473], [-7.538, -33.181, 24.684], [-9.158, -32.249, 22.994], [-9.153, -30.371, 21.479], [-9.153, -30.392, 24.699], [-4.298, -35.052, 23.003], [-4.305, -33.186, 21.467], [-4.303, -33.179, 24.686], [-5.919, -32.247, 22.994], [-5.912, -30.361, 21.488], [-5.917, -30.388, 24.698], [-7.538, -29.444, 23.017], [-7.548, -27.56, 21.525], [-7.541, -27.586, 24.725], [-9.162, -26.638, 23.04], [-9.155, -24.778, 21.503], [-9.154, -24.769, 24.728], [-4.295, -29.443, 23.017], [-4.301, -27.569, 21.501], [-4.301, -27.588, 24.726], [-5.917, -26.646, 23.041], [-5.906, -24.784, 21.524], [-5.914, -24.772, 24.728], [-7.535, -23.848, 23.032], [-7.542, -21.996, 21.496], [-7.539, -21.963, 24.702], [-9.158, -21.037, 23.002], [-9.151, -19.17, 21.467], [-9.152, -19.165, 24.686], [-4.295, -23.837, 23.031], [-4.303, -21.982, 21.481], [-4.301, -21.957, 24.703], [-5.92, -21.041, 23.003], [-5.915, -19.174, 21.471], [-5.918, -19.166, 24.683], [-7.536, -18.232, 22.993], [-7.542, -16.346, 21.49], [-7.538, -16.374, 24.698], [-4.297, -18.233, 22.994], [-4.303, -16.356, 21.479], [-4.302, -16.377, 24.7], [-0.316, -0.013, 18.105], [-0.339, -3.506, 18.111], [-0.345, -7.0, 18.107], [-0.313, -10.501, 18.102], [-0.358, -14.021, 18.106], [-0.328, -17.528, 18.113], [-0.322, -21.008, 18.11], [-0.364, -24.52, 18.105], [-3.618, -26.274, 17.546], [-3.622, -1.754, 17.543], [-3.616, -5.256, 17.537], [-3.621, -8.754, 17.542], [-3.618, -12.265, 17.545], [-3.617, -15.763, 17.543], [-3.624, -19.269, 17.542], [-3.618, -22.778, 17.544], [-6.15, -26.278, 16.18], [-6.146, -1.762, 16.169], [-6.151, -5.252, 16.174], [-6.146, -8.749, 16.17], [-6.148, -12.265, 16.176], [-6.152, -15.773, 16.179], [-6.146, -19.267, 16.167], [-6.152, -22.767, 16.179], [-2.012, -0.002, 15.995], [-2.012, -3.505, 15.987], [-2.013, -7.004, 15.983], [-2.011, -10.508, 15.994], [-2.015, -14.017, 15.982], [-2.012, -17.518, 15.993], [-2.012, -21.02, 15.995], [-2.017, -24.524, 15.98], [-4.541, 0.001, 14.669], [-4.541, -3.506, 14.66], [-4.543, -7.003, 14.661], [-4.541, -10.511, 14.667], [-4.548, -14.017, 14.666], [-4.54, -17.516, 14.664], [-4.541, -21.023, 14.666], [-4.55, -24.524, 14.667], [-1.35, -26.281, 14.051], [-1.355, -1.75, 14.049], [-1.35, -5.254, 14.045], [-1.354, -8.76, 14.048], [-1.351, -12.26, 14.051], [-1.35, -15.77, 14.049], [-1.358, -19.27, 14.05], [-1.351, -22.769, 14.05], [-4.596, -26.278, 11.146], [-4.596, -1.752, 11.146], [-4.596, -5.256, 11.146], [-4.596, -8.76, 11.146], [-4.596, -12.263, 11.146], [-4.596, -15.767, 11.146], [-4.596, -19.271, 11.146], [-4.596, -22.775, 11.146], [-1.328, 0.0, 10.528], [-1.328, -3.504, 10.528], [-1.328, -7.008, 10.528], [-1.328, -10.511, 10.528], [-1.328, -14.015, 10.528], [-1.328, -17.519, 10.528], [-1.328, -21.023, 10.528], [-1.328, -24.526, 10.528], [-5.259, 0.0, 9.207], [-5.259, -3.504, 9.207], [-5.259, -7.008, 9.207], [-5.259, -10.511, 9.207], [-5.259, -14.015, 9.207], [-5.259, -17.519, 9.207], [-5.259, -21.023, 9.207], [-5.259, -24.526, 9.207], [-2.93, -26.278, 9.014], [-2.93, -1.752, 9.014], [-2.93, -5.256, 9.014], [-2.93, -8.76, 9.014], [-2.93, -12.263, 9.014], [-2.93, -15.767, 9.014], [-2.93, -19.271, 9.014], [-2.93, -22.775, 9.014], [-0.389, -26.278, 7.661], [-0.389, -1.752, 7.661], [-0.389, -5.256, 7.661], [-0.389, -8.76, 7.661], [-0.389, -12.263, 7.661], [-0.389, -15.767, 7.661], [-0.389, -19.271, 7.661], [-0.389, -22.775, 7.661], [-3.583, 0.0, 7.077], [-3.583, -3.504, 7.077], [-3.583, -7.008, 7.077], [-3.583, -10.511, 7.077], [-3.583, -14.015, 7.077], [-3.583, -17.519, 7.077], [-3.583, -21.023, 7.077], [-3.583, -24.526, 7.077]]}}], "notes_on_the_results": {"notes": ["the sheet is polar, so its ionisation energy and affinity are those of the side that faces the contact; on the free sheet's far side the vacuum level differs from that side's by −0.74 eV, in r²SCAN"]}, "run_times": ["starting structure from the learned potential PET-MAD, 2 runs (96 to 156 atoms): 49 to 78 s each on 16 vCPUs (AMD EPYC).", "r²SCAN+rVV10 relaxation in our DFT code, 2 runs (96 to 156 atoms): 1,285 to 5,591 s each on 60 vCPUs (Intel Xeon).", "r²SCAN+rVV10 single point in our DFT code, 2 runs (96 to 156 atoms): 188 to 599 s each on 60 vCPUs (Intel Xeon).", "r²SCAN+rVV10 single points on the whole and its two parts in our DFT code, 2 runs (96 to 156 atoms): 282 to 487 s each on 60 vCPUs (AMD EPYC, Intel Xeon)."]}